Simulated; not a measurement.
{"series": "Ions by the loss of OEt from Si(OMe)ₙ(OEt), in the gas", "what_changes": "the number of OMe ligands, n", "about": "These values are gathered from the members' own records, and the series may have further members that aren't given here. A pair of members is compared in the methods that have both. The methods disagree on it if two put it in opposite orders, each by more than any stated margin, and it's otherwise too close to tell if one is within that margin. Signs are counted likewise. A percentage is null where the mean size is within the margin. Agreement between methods doesn't show that they're right.", "quantities": [{"quantity": "the threshold at 0 K of dissociative attachment, with the electron on what is lost, in eV", "methods_and_checks": ["A threshold is the least energy that an electron has to bring for the parts at rest, with no barrier or resonance calculated, and a negative one means that the step gives out energy. Single points in PySCF, in a triple-zeta basis with diffuse functions (quadruple zeta for CCSD(T)), on ωB97X-D3(BJ) structures, with a shared spin–orbit shift and, unless the value is vertical, zero-point energy. A member may never have been made. Each ion has the lowest form that any start reached. Other isomers weren't searched for, and may lie lower. Thresholds of attachment aren't checked against measurements."], "members": [{"member": "e⁻ + Si(OEt) → Si + OEt⁻", "ωB97M-V": 2.98, "PBE0-D3(BJ)": 2.91, "r²SCAN-D4": 2.86, "B2GP-PLYP-D3(BJ)": 2.94, "CCSD(T)": 2.89}, {"member": "e⁻ + Si(OMe)(OEt) → Si(OMe) + OEt⁻", "ωB97M-V": 3.23, "PBE0-D3(BJ)": 3.04, "r²SCAN-D4": 3.0, "B2GP-PLYP-D3(BJ)": 3.14, "CCSD(T)": 3.16}, {"member": "e⁻ + Si(OMe)2(OEt) → Si(OMe)2 + OEt⁻", "ωB97M-V": 1.03, "PBE0-D3(BJ)": 1.28, "r²SCAN-D4": 1.37, "B2GP-PLYP-D3(BJ)": 1.23, "CCSD(T)": 1.18}, {"member": "e⁻ + Si(OMe)3(OEt) → Si(OMe)3 + OEt⁻", "ωB97M-V": 3.8, "PBE0-D3(BJ)": 3.54, "r²SCAN-D4": 3.44, "B2GP-PLYP-D3(BJ)": 3.7}], "agreement": {"margin": 0.05, "all methods": {"on_each_member's_sign": {"agree": 4, "disagree": 0}, "on_each_pair's_order": {"agree": 6, "disagree": 0}}, "PBE0-D3(BJ) against ωB97M-V": {"on_each_member's_sign": {"agree": 4, "disagree": 0}, "on_each_pair's_order": {"agree": 6, "disagree": 0}, "mean_difference": -0.0675, "mean_absolute_difference_as_percent_of_the_mean_size": 7.0, "mean_absolute_difference_in_changes_between_members_as_percent_of_their_mean_size": 19.3}, "r²SCAN-D4 against ωB97M-V": {"on_each_member's_sign": {"agree": 4, "disagree": 0}, "on_each_pair's_order": {"agree": 6, "disagree": 0}, "mean_difference": -0.0925, "mean_absolute_difference_as_percent_of_the_mean_size": 9.5, "mean_absolute_difference_in_changes_between_members_as_percent_of_their_mean_size": 25.8}, "B2GP-PLYP-D3(BJ) against ωB97M-V": {"on_each_member's_sign": {"agree": 4, "disagree": 0}, "on_each_pair's_order": {"agree": 6, "disagree": 0}, "mean_difference": -0.0075, "mean_absolute_difference_as_percent_of_the_mean_size": 3.9, "mean_absolute_difference_in_changes_between_members_as_percent_of_their_mean_size": 11.1}, "CCSD(T) against ωB97M-V": {"on_each_member's_sign": {"agree": 3, "disagree": 0}, "on_each_pair's_order": {"agree": 3, "disagree": 0}, "mean_difference": -0.00333, "mean_absolute_difference_as_percent_of_the_mean_size": 4.3, "mean_absolute_difference_in_changes_between_members_as_percent_of_their_mean_size": 10.9}}}, {"quantity": "the threshold at 0 K of dissociative ionisation, in eV", "methods_and_checks": ["A threshold is the least energy that an electron has to bring for the parts at rest, with no barrier or resonance calculated, and a negative one means that the step gives out energy. Single points in PySCF, in a triple-zeta basis with diffuse functions (quadruple zeta for CCSD(T)), on ωB97X-D3(BJ) structures, with a shared spin–orbit shift and, unless the value is vertical, zero-point energy. A member may never have been made. Each ion has the lowest form that any start reached. Other isomers weren't searched for, and may lie lower. The check that follows covers only the members that are marked as within it. On 16 measured thresholds of dissociative ionisation (of halomethanes, three hydrides and three carbonyls), ωB97M-V is off by a mean of 0.25 eV (2.1%), which passes the limit of 3% that was set beforehand, as do its trends."], "members": [{"member": "e⁻ + Si(OEt) → Si⁺ + OEt + 2 e⁻", "note": "OEt keeps 1 imaginary mode, of up to 64i cm⁻¹, which pushing the atoms that way didn't remove.", "ωB97M-V": 12.42, "PBE0-D3(BJ)": 12.56, "r²SCAN-D4": 12.65, "B2GP-PLYP-D3(BJ)": 12.55, "CCSD(T)": 12.66}, {"member": "e⁻ + Si(OMe)(OEt) → Si(OMe)⁺ + OEt + 2 e⁻", "note": "OEt keeps 1 imaginary mode, of up to 64i cm⁻¹, which pushing the atoms that way didn't remove.", "ωB97M-V": 10.8, "PBE0-D3(BJ)": 10.85, "r²SCAN-D4": 10.87, "B2GP-PLYP-D3(BJ)": 10.9, "CCSD(T)": 11.02}, {"member": "e⁻ + Si(OMe)2(OEt) → Si(OMe)2⁺ + OEt + 2 e⁻", "note": "OEt keeps 1 imaginary mode, of up to 64i cm⁻¹, which pushing the atoms that way didn't remove.", "ωB97M-V": 11.18, "PBE0-D3(BJ)": 11.16, "r²SCAN-D4": 11.14, "B2GP-PLYP-D3(BJ)": 11.26, "CCSD(T)": 11.43}, {"member": "e⁻ + Si(OMe)3(OEt) → Si(OMe)3⁺ + OEt + 2 e⁻", "note": "OEt keeps 1 imaginary mode, of up to 64i cm⁻¹, which pushing the atoms that way didn't remove.", "ωB97M-V": 11.29, "PBE0-D3(BJ)": 11.17, "r²SCAN-D4": 11.16, "B2GP-PLYP-D3(BJ)": 11.29}], "agreement": {"margin": 0.05, "all methods": {"on_each_member's_sign": {"agree": 4, "disagree": 0}, "on_each_pair's_order": {"agree": 5, "disagree": 0, "too_close_to_tell": 1}}, "PBE0-D3(BJ) against ωB97M-V": {"on_each_member's_sign": {"agree": 4, "disagree": 0}, "on_each_pair's_order": {"agree": 5, "disagree": 0, "too_close_to_tell": 1}, "mean_difference": 0.0125, "mean_absolute_difference_as_percent_of_the_mean_size": 0.7, "mean_absolute_difference_in_changes_between_members_as_percent_of_their_mean_size": 17.1}, "r²SCAN-D4 against ωB97M-V": {"on_each_member's_sign": {"agree": 4, "disagree": 0}, "on_each_pair's_order": {"agree": 5, "disagree": 0, "too_close_to_tell": 1}, "mean_difference": 0.0325, "mean_absolute_difference_as_percent_of_the_mean_size": 1.0, "mean_absolute_difference_in_changes_between_members_as_percent_of_their_mean_size": 23.9}, "B2GP-PLYP-D3(BJ) against ωB97M-V": {"on_each_member's_sign": {"agree": 4, "disagree": 0}, "on_each_pair's_order": {"agree": 5, "disagree": 0, "too_close_to_tell": 1}, "mean_difference": 0.0775, "mean_absolute_difference_as_percent_of_the_mean_size": 0.7, "mean_absolute_difference_in_changes_between_members_as_percent_of_their_mean_size": 8.2}, "CCSD(T) against ωB97M-V": {"on_each_member's_sign": {"agree": 3, "disagree": 0}, "on_each_pair's_order": {"agree": 3, "disagree": 0}, "mean_difference": 0.237, "mean_absolute_difference_as_percent_of_the_mean_size": 2.1, "mean_absolute_difference_in_changes_between_members_as_percent_of_their_mean_size": 1.9}}}, {"quantity": "the threshold at 0 K of dissociative attachment, with the electron on what remains, in eV", "methods_and_checks": ["A threshold is the least energy that an electron has to bring for the parts at rest, with no barrier or resonance calculated, and a negative one means that the step gives out energy. Single points in PySCF, in a triple-zeta basis with diffuse functions (quadruple zeta for CCSD(T)), on ωB97X-D3(BJ) structures, with a shared spin–orbit shift and, unless the value is vertical, zero-point energy. A member may never have been made. Each ion has the lowest form that any start reached. Other isomers weren't searched for, and may lie lower. Thresholds of attachment aren't checked against measurements."], "members": [{"member": "e⁻ + Si(OEt) → Si⁻ + OEt", "note": "OEt keeps 1 imaginary mode, of up to 64i cm⁻¹, which pushing the atoms that way didn't remove.", "ωB97M-V": 3.25, "PBE0-D3(BJ)": 2.92, "r²SCAN-D4": 2.83, "B2GP-PLYP-D3(BJ)": 3.3, "CCSD(T)": 3.14}, {"member": "e⁻ + Si(OMe)(OEt) → Si(OMe)⁻ + OEt", "note": "OEt keeps 1 imaginary mode, of up to 64i cm⁻¹, which pushing the atoms that way didn't remove.", "ωB97M-V": 4.41, "PBE0-D3(BJ)": 3.93, "r²SCAN-D4": 3.85, "B2GP-PLYP-D3(BJ)": 4.36, "CCSD(T)": 4.35}, {"member": "e⁻ + Si(OMe)3(OEt) → Si(OMe)3⁻ + OEt", "note": "OEt keeps 1 imaginary mode, of up to 64i cm⁻¹, which pushing the atoms that way didn't remove.", "ωB97M-V": 3.81, "PBE0-D3(BJ)": 3.7, "r²SCAN-D4": 3.72, "B2GP-PLYP-D3(BJ)": 4.01}], "agreement": {"margin": 0.05, "all methods": {"on_each_member's_sign": {"agree": 3, "disagree": 0}, "on_each_pair's_order": {"agree": 3, "disagree": 0}}, "PBE0-D3(BJ) against ωB97M-V": {"on_each_member's_sign": {"agree": 3, "disagree": 0}, "on_each_pair's_order": {"agree": 3, "disagree": 0}, "mean_difference": -0.307, "mean_absolute_difference_as_percent_of_the_mean_size": 8.0, "mean_absolute_difference_in_changes_between_members_as_percent_of_their_mean_size": 31.9}, "r²SCAN-D4 against ωB97M-V": {"on_each_member's_sign": {"agree": 3, "disagree": 0}, "on_each_pair's_order": {"agree": 3, "disagree": 0}, "mean_difference": -0.357, "mean_absolute_difference_as_percent_of_the_mean_size": 9.3, "mean_absolute_difference_in_changes_between_members_as_percent_of_their_mean_size": 40.5}, "B2GP-PLYP-D3(BJ) against ωB97M-V": {"on_each_member's_sign": {"agree": 3, "disagree": 0}, "on_each_pair's_order": {"agree": 3, "disagree": 0}, "mean_difference": 0.0667, "mean_absolute_difference_as_percent_of_the_mean_size": 2.6, "mean_absolute_difference_in_changes_between_members_as_percent_of_their_mean_size": 21.6}, "CCSD(T) against ωB97M-V": {"on_each_member's_sign": {"agree": 2, "disagree": 0}, "on_each_pair's_order": {"agree": 1, "disagree": 0}, "mean_difference": -0.085, "mean_absolute_difference_as_percent_of_the_mean_size": 2.2, "mean_absolute_difference_in_changes_between_members_as_percent_of_their_mean_size": 4.3}}}]}